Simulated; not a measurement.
{"formula": "Rb2Ni2USe4", "space_group": "P-1", "property": "relaxed structure and formation energy", "method": {"name": "r²SCAN+rVV10", "program": "dft", "known_error": "On compounds of Pa to Cm in our tests, with or without rVV10, it missed over 50 measured formation enthalpies by 0.07 to 0.08 eV per atom and 147 volumes by 2.2% on average. Its competing phases and elements may have used any of our builds. Put on one zero, their energies agreed within 0.13 meV per atom in nine of ten, but about one magnetic run in fifty ended in another state."}, "notes": ["A learned potential took the relaxation's first steps, and DFT finished it. No distortion of lower symmetry was looked for, except any that an order of spins or orbitals brings, so the crystal may be unstable against one.", "The values with spin–orbit coupling rest on a further run, with no atom moved and the spins started along c. All the others leave it out. With Pa to Cm we haven't tested the coupling's effect on the formation energy against measurement, and it can differ much between functionals and between programs.", "The hull is built from a list of measured and predicted phases of these elements, in the same method. Most of those were relaxed by a learned potential and then loosely by DFT, which in a few left the potential's cell as it was.", "In our tests the cohesive energies of 22 transition metals missed by 0.4 eV per atom on average, and a compound carries its elements' errors in proportion.", "In our tests the cohesive energies of Th to Cm missed by up to 1 eV per atom.", "The states at the Fermi level are averaged over about 0.1 eV.", "A label such as Se1 counts that element's sites, in the structure's order.", "The formation energy is relative to bcc Rb, ferromagnetic fcc Ni, α-U and trigonal Se.", "Our list of phases has no other structure of this formula, so none was compared.", "A partly filled 5f shell has several states in r²SCAN, and a calculation can end in one that is up to 0.1 eV per atom above the lowest, with another gap and another ranking of the magnetic orders. In our tests, r²SCAN's volumes for metals with moments on uranium ran from 4% too small to 7% too large. An order of the 5f electrons can distort a crystal far more here than it really does: in our tests it strained a cubic one by 3.5%.", "The moments on uranium are the spins alone, without the orbital moment, which opposes the spin and is usually as large or larger. The real moments on uranium, and their order, may be quite different, and in many such metals they vanish.", "Uranium has no stable isotope, so this crystal is radioactive.", "r²SCAN+rVV10 can give a metal moments that are too large, or that the real one lacks, and can choose the wrong order."], "caution": "Some of these results are doubtful; see the notes after them.", "values": {"formation_energy_eV_per_atom": -1.105, "energy_above_hull_meV_per_atom": 30, "cohesive_energy_eV_per_atom": 4.25, "band_gap_eV": 0.0, "states_at_fermi_level_per_eV_per_atom": 0.27, "unenhanced_sommerfeld_coefficient_mJ_per_K2_per_mol_of_atoms": 0.63, "density_g_per_cm3": 6.14, "volume_Å3_per_atom": 25.29, "magnetic_order": "ferrimagnetic", "kind_of_order_is_decided_in_this_method": true, "net_moment_μB_per_formula_unit": 0.0, "formation_energy_with_spin_orbit_eV_per_atom": -1.105, "band_gap_with_spin_orbit_eV": 0.0, "states_at_fermi_level_with_spin_orbit_per_eV_per_atom": 0.31, "dimensions_of_bonding": 3, "is_polar": false, "nearest_neighbours_Å": {"Ni–Se": 2.42, "U–Se": 2.82, "Rb–Se": 3.34}, "neighbours": {"Rb": "7 Se at 3.34 to 3.55 Å", "Ni": "4 Se at 2.42 to 2.50 Å and 2 Ni at 2.47 and 2.89 Å [NiSe₄ tetrahedron, angles 104 to 119°]", "U": "6 Se (2 at 2.82, 2 at 2.84 and 2 at 2.85 Å) [USe₆ octahedron, angles 87 to 93°]", "Se1": "3 Ni (1 at 2.42, 1 at 2.43 and 1 at 2.50 Å), 1 U at 2.82 Å and 3 Rb (1 at 3.34, 1 at 3.41 and 1 at 3.55 Å)", "Se2": "1 Ni at 2.46 Å, 2 U at 2.84 and 2.85 Å and 4 Rb (1 at 3.37, 1 at 3.43 and 2 at 3.55 Å)"}, "shortest_distances_of_other_pairs_Å": {"Ni–U": 3.39, "Rb–Ni": 3.75, "Rb–Rb": 3.78}, "lowest_mixture_of_other_formulas": [{"formula": "Rb2USe3", "space_group": "C2/m", "share_of_atoms": 0.333, "formation_energy_eV_per_atom": -1.571, "structure_is_by_analogy": true}, {"formula": "RbNiUSe3", "space_group": "Cmcm", "share_of_atoms": 0.333, "formation_energy_eV_per_atom": -1.272, "structure_is_from": "OQMD"}, {"formula": "Rb2Ni3Se4", "space_group": "Fddd", "share_of_atoms": 0.25, "formation_energy_eV_per_atom": -0.749, "structure_is_from": "the Materials Project"}, {"formula": "Ni", "share_of_atoms": 0.083}], "energy_above_that_mixture_meV_per_atom": 30}, "structure": {"cell": {"a": 4.02, "b": 7.658, "c": 8.115, "alpha": 108.58, "beta": 90.48, "gamma": 104.95}, "sites": [["Rb", "2i", 0.1391, 0.269, 0.5544], ["Ni", "2i", 0.3455, 0.6223, 0.0091], ["U", "1a", 0, 0, 0], ["Se", "2i", 0.1801, 0.4, 0.1708], ["Se", "2i", 0.4744, 0.9449, 0.2268]], "relaxed_in": "r²SCAN+rVV10", "before_relaxation": {"source": "a calculated one from the Alexandria database", "space_group": "C2/m", "cell": {"a": 14.589, "b": 4.005, "c": 8.222, "beta": 108.25}, "sites": [["Rb", "4i", 0.1374, 0, 0.5622], ["Ni", "4i", 0.3205, 0, 0.0114], ["U", "2a", 0, 0, 0], ["Se", "4i", 0.1987, 0, 0.1595], ["Se", "4i", 0.4782, 0, 0.2277]]}}, "notes_on_the_results": {"notes": ["The crystal's relaxation began in space group C2/m with 9 atoms in the primitive cell, and didn't keep that symmetry.", "Through its 4 Se, Ni shares edges with 2 Ni and 2 U, and corners with 2 Ni (Ni–Se–Ni 110°) and 1 U. Through its 6 Se, U shares edges with 4 Ni and 2 U, and corners with 2 Ni. That count leaves out Rb.", "Against the structure on which the magnetic orders were first compared, the lowest one's relaxation shifts atoms by up to 0.14 Å.", "Its electrons could fill whole bands, but these overlap the next by at least 0.80 eV. DFT can miss strong correlation in the 5f bands of uranium, so the real states at the Fermi level may be quite different."]}, "run_times": {"relaxation_and_ground_state": ["The learned potential PET-OMat, first guess at the structure, which DFT may not use (9 atoms): 14 s on 4 vCPUs (AMD EPYC).", "r²SCAN+rVV10 single point (9 atoms, 48 k-points, spin-polarised): 38 s on 4 vCPUs (Intel Xeon).", "r²SCAN+rVV10 single point, 18 runs: from 9 s (9 atoms, 200 k-points, light settings) to 3.3 min (18 atoms, 240 k-points, spin-polarised) on 16 vCPUs, summing to 18 min.", "r²SCAN+rVV10 relaxation, 5 runs (spin-polarised): from 4.3 min (9 atoms, 200 k-points, 6 steps) to 22 min (18 atoms, 108 k-points, 6 steps) on 16 vCPUs, summing to 69 min.", "r²SCAN+rVV10 relaxation (18 atoms, 96 k-points, spin-polarised, 6 steps): 55 min on 32 vCPUs (Intel Xeon).", "r²SCAN+rVV10 single point, 6 runs (spin-polarised, light settings): from 59 s (9 atoms, 200 k-points) to 3.9 min (18 atoms, 120 k-points) on 16 vCPUs (Intel Xeon), summing to 12 min.", "r²SCAN+rVV10 relaxation, with its SCF unconverged (18 atoms, 96 k-points, spin-polarised): 6.9 min on 16 vCPUs (AMD EPYC).", "r²SCAN+rVV10 single point with band energies, 2 runs (9 atoms, 432 k-points, spin-polarised): 47 s (bands at 553 k-points) and 1.9 min (bands at 22 k-points) on 16 vCPUs.", "r²SCAN+rVV10 single point with density of states (9 atoms, 96 k-points, 768-point k-mesh for the density of states, spin-polarised): 43 s on 16 vCPUs (Intel Xeon).", "r²SCAN+rVV10+SOC single point with density of states (9 atoms, 96 k-points, 768-point k-mesh for the density of states): 3.4 min on 16 vCPUs (Intel Xeon).", "Together these used 59 vCPU-hours."]}}